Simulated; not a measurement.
{"formula": "LaAu4Al", "space_group": "Cmmm", "property": "electric field gradients and quadrupole couplings", "method": {"name": "r²SCAN", "program": "dft", "known_error": "These runs use's own PAW data, which differ from the ground state's."}, "notes": ["The gradients are for atoms at rest. Vzz is the tensor's principal value of largest size. A coupling is the size of eQVzz/h, for the isotope's tabulated quadrupole moment Q (Stone, IAEA, INDC(NDS)-0833, 2021). A site's number counts its element's sites in the structure's order.", "Spin–orbit coupling is left out, which can move the gradients at and beside Au. In our tests it moved some heavy elements' by next to nothing, and Bi's in Bi₂Se₃ by over half."], "caution": "Some of these results are doubtful; see the notes after them.", "structure": {"cell": {"a": 5.902, "b": 9.142, "c": 4.543}, "sites": [["La", "2a", 0, 0, 0], ["Au", "4f", 0.25, 0.25, 0.5], ["Au", "4i", 0, 0.3451, 0], ["Al", "2c", 0.5, 0, 0.5]], "relaxed_in": "r²SCAN", "starting_structure": "a guess, made by putting other elements into another crystal's structure, and relaxing or resizing it with learned potentials"}, "values": {"sites": {"La": {"Vzz_1e21_V_per_m2": 11.8, "asymmetry": 0.13, "isotope": "139La", "quadrupole_coupling_size_MHz": 58.7, "highest_NQR_line_MHz": 12.6}, "Au1": {"Vzz_1e21_V_per_m2": 18.1, "asymmetry": 0.32, "Vzz_axis": "at 68° to its shortest bond (to Al)", "isotope": "197Au", "quadrupole_coupling_size_MHz": 240, "highest_NQR_line_MHz": 122}, "Au2": {"Vzz_1e21_V_per_m2": -12.9, "asymmetry": 0.43, "Vzz_axis": "along c", "isotope": "197Au", "quadrupole_coupling_size_MHz": 171, "highest_NQR_line_MHz": 88.1}, "Al": {"Vzz_1e21_V_per_m2": 0.58, "asymmetry": 0.94, "isotope": "27Al", "quadrupole_coupling_size_MHz": 2.05, "highest_NQR_line_MHz": 0.549}}}, "ground_state": {"method": "r²SCAN", "program": "dft", "energy_above_hull_meV_per_atom": 34, "magnetic_order": "none"}, "notes_on_the_results": {"notes": ["By Löwdin's projections in the DFT code, Au1's d orbitals hold 9.68 electrons, and dxy + dx²−y² − (dxz + dyz)/2 − dz² is −0.02, with z along the axis of Vzz; Au2's d orbitals hold 9.63 electrons, and dxy + dx²−y² − (dxz + dyz)/2 − dz² is +0.03, with z along the axis of Vzz. These counts move charge from anions to cations, so they compare only between sites with like neighbours, and to about 0.03 electron. A positive imbalance makes Vzz more positive, but uneven p orbitals, which aren't counted, often outweigh it.", "The gradient at Au1 and Au2 is less sure than the known error says. Those of linear gold(I) were 11 to 38% too small, and those of square-planar gold(III) up to 1.9 mm/s off, most of all where the measured one is near zero.", "At La and Al, a coarser mesh of k-points may change the gradient by up to a quarter, or by 0.04 × 10²¹ V/m² where it is small.", "Where the asymmetry is near 1, Vzz's sign and axis say little."]}, "run_times": {"this_property": ["r²SCAN single point with electric field gradients (6 atoms, 3,120 k-points): 66 s on 4 vCPUs (Intel Xeon).", "r²SCAN single point with electric field gradients on a coarser k-mesh as a check (6 atoms, 1,536 k-points): 28 s on 4 vCPUs (Intel Xeon).", "r²SCAN single point (6 atoms, 756 k-points): 25 s on 4 vCPUs (AMD EPYC).", "Together these used 7.9 vCPU-minutes."]}}